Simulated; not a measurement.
{"formula": "CeRhAl", "space_group": "Pnma", "property": "magnetic ordering temperature, exchange couplings and magnons", "method": {"name": "r²SCAN linear response, with a classical Monte Carlo", "program": "The DFT code and UppASD 6.0.2"}, "notes": ["The spins are turned slightly, with all the electrons free to relax, and the energy is mapped on E = −Σ J e·e over pairs of unit vectors, so a positive J favours parallel spins.", "The response is on a k-mesh of 216 points, with 252 empty bands and a smearing of 0.1 eV.", "The Curie–Weiss temperature is much rougher than an ordering temperature, and can have the wrong sign where couplings compete.", "An element's sites are numbered as they come in the structure.", "The remaining notes are on the crystal's structure and ground state.", "r²SCAN leaves the 4f electron of trivalent Ce at the Fermi level, which can make an insulator a metal. A partly filled 4f shell has several states in r²SCAN, and a calculation can end in one that is up to 0.1 eV per atom above the lowest.", "r²SCAN can give a metal moments that are too large, or that the real one lacks, and can choose the wrong order."], "caution": "Some of these results are doubtful; see the notes after them.", "values": {"curie_temperature_K": null}, "structure": {"cell": {"a": 7.108, "b": 4.236, "c": 15.767}, "sites": [["Ce", "4c", 0.026, 0.25, 0.2201], ["Ce", "4c", 0.1536, 0.25, 0.4403], ["Rh", "4c", 0.2114, 0.25, 0.0777], ["Rh", "4c", 0.2664, 0.25, 0.8174], ["Al", "4c", 0.0069, 0.25, 0.9392], ["Al", "4c", 0.1481, 0.25, 0.6499]], "relaxed_in": "r²SCAN", "starting_structure": "a calculated one from the Materials Project"}, "ground_state": {"method": "r²SCAN", "program": "dft", "energy_above_hull_meV_per_atom": 0, "magnetic_order": "ferromagnetic", "kind_of_order_is_decided_in_this_method": false}, "notes_on_the_results": {"notes": ["Because of the f moments of Ce, none of the figures below is given as a value.", "In this calculation it is a metal. Its spins are Ce1 0.41 and Ce2 0.93 μB, with what they induce around them. Spin–orbit coupling is left out, and the functional describes the f moments of Ce badly, so what follows may be far from the truth.", "The chief couplings in meV, each with the first atom's number of such neighbours: Ce2–Ce2 +4.49 (2 at 3.58 Å); Ce1–Ce2 +0.47 (1 at 3.59 Å), +1.18 (1 at 3.66 Å), +0.69 (2 at 5.40 Å), +0.68 (2 at 5.55 Å), +0.71 (2 at 5.60 Å); Ce1–Ce1 +0.60 (2 at 3.68 Å), +0.67 (4 at 5.61 Å). They are chosen by strength, number and nearness, and the strongest left out is Ce2–Ce2 −0.74 (2 at 4.24 Å).", "All of one atom's couplings add up to: Ce1 +10.8, Ce2 +13.0 meV. The model fades them out between 7 and 14 Å, and each sum is of the faded ones, though the chief couplings are given whole.", "In the model this order is stable against every small turn, so no spiral, canting or other order lies lower.", "In a classical Monte Carlo (UppASD) it orders at 35 K, against 47 K in mean field. Moments this small change their size as they turn, which the model leaves out, so the temperatures may be wrong by a factor of two or more. The Curie–Weiss temperature is +44 K.", "Magnons, by UppASD's linear spin-wave theory without anisotropy: their band is 68 meV wide, and the stiffness D of ħω = Dq² is 133 meV Å². That is an exchange stiffness A of 0.60 pJ/m. The higher magnons would be broadened by the electrons' spin flips. The model holds these small moments at a fixed size, so its magnons may be far off.", "The remaining notes are on the crystal's structure and ground state.", "The magnetic order is undecided, since the lowest states are too close to rank with confidence."]}, "run_times": {"this_property": ["r²SCAN single point (24 atoms, 30 k-points, spin-polarised, light settings): 39 s on 4 vCPUs (AMD EPYC).", "r²SCAN single point with exchange couplings (24 atoms, 216 k-points, spin-polarised): 72 min on 32 vCPUs (AMD EPYC).", "UppASD, classical Heisenberg Monte Carlo temperature scan with the model's ground state and spin waves (8 spins and 772 couplings per cell, supercells of some thousands of spins): 35 s on 16 vCPUs (Intel Xeon).", "Together these used 39 vCPU-hours."]}}